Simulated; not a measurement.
{"formula": "Cu3Si", "space_group": "Pmmn", "property": "phonon-limited electrical resistivity", "method": {"name": "Harmonic phonons and their coupling to the electrons by linear response in r²SCAN, without spin–orbit coupling, and then the Boltzmann equation, whose result our own script scales to the converged plasma energy", "program": "dft", "known_error": "In our tests it gave 0.35 to 1.6 times the measured resistivities of 37 compounds, and typically 0.85 times."}, "notes": ["The mesh of phonons stands for a supercell 12 Å wide. The electrons' smearing of 0.4 eV, with which the phonons were calculated, can hide a weak charge-density wave. For the sums over the Fermi surface, the phonons and their coupling were interpolated onto a much denser mesh.", "The resistivity that is given without an axis is the inverse of the conductivity's mean over directions, the mean free path is a mean too, and the plasma energy a root mean square.", "In our tests on 20 superconductors, λ in r²SCAN was typically 1.5 times the value inferred from experiment."], "caution": "Some of these results are doubtful; see the notes after them.", "structure": {"origin_choice": 2, "cell": {"a": 4.083, "b": 5.134, "c": 4.44}, "sites": [["Cu", "2a", 0.25, 0.25, 0.1528], ["Cu", "4e", 0.25, 0.0008, 0.666], ["Si", "2b", 0.25, 0.75, 0.1816]], "relaxed_in": "r²SCAN", "starting_structure": "a calculated one from the Alexandria database"}, "values": {"resistivity_300K_microohm_cm": 6.2, "resistivity_by_axis_300K_microohm_cm": {"a": 5.0, "b": 6.4, "c": 7.8}, "resistivity_rise_300K_percent_per_K": 0.37, "resistivity_77K_microohm_cm": 0.86, "resistivity_of_8nm_wire_along_best_of_three_axes_300K_microohm_cm": 13, "current_weighted_mean_free_path_300K_nm": 15, "drude_lifetime_300K_fs": 15, "electronic_thermal_conductivity_by_wiedemann_franz_300K_W_per_m_K": 120, "plasma_energy_eV": 7.2, "plasma_energy_by_axis_eV": {"a": 8.0, "b": 7.1, "c": 6.5}, "root_mean_square_fermi_speed_1e6_m_per_s": 0.96, "states_of_both_spins_at_fermi_level_per_eV_per_atom": 0.25, "electron_phonon_coupling_lambda": 0.26, "transport_electron_phonon_coupling": 0.29, "phonon_energy_below_which_half_of_the_transport_coupling_lies_meV": 18, "phonon_energy_below_which_half_of_the_resistivity_at_77K_lies_meV": 14}, "measured": ["Measured on Cu3Si (phase not stated): resistivity 53 μΩ cm (film, 293 K)."], "ground_state": {"method": "r²SCAN", "program": "dft", "energy_above_hull_meV_per_atom": 12, "magnetic_order": "none"}, "notes_on_the_results": {"notes": ["In μΩ cm, the resistivity is 1207 times the transport coupling, λ_tr, over the square of the plasma energy in eV, times 0.94 for how fully 300 K excites the phonons, and times 0.99 for the rest: the current favours the states that scatter least, and the bands change within kT of the Fermi level. The rise with temperature and the value at 77 K are by Ziman's formula, which at 77 K lay 10 to 80% above the full Boltzmann equation in our tests.", "The wire is a square one along a, the best of three directions at right angles, whose walls scatter every electron diffusely. Wires in other directions may differ: in our two tests on cubic metals, they gave up to 7% more in NiAl, and about twice as much in ReO₃.", "The mean free path isn't scaled to the converged plasma energy, and its convergence with the mesh for the Fermi surface wasn't checked. With an eighth of the points on the mesh for the Fermi surface, the resistivity comes out 1% lower, and changes by up to 2% along single directions, and the wire's differs by 2%. The full mesh's density of states is within 3% of the converged one. The phonons' own mesh wasn't refined. The phonons were calculated directly at none of the wavevectors that would double the primitive cell, so an instability there could be missed."]}, "run_times": {"this_property": ["r²SCAN single point, 2 runs (8 atoms): 6 s (96 k-points) and 18 s (896 k-points) on 4 vCPUs (AMD EPYC).", "r²SCAN relaxation (8 atoms, 420 k-points, 5 steps): 7 s on 16 vCPUs (AMD EPYC).", "r²SCAN DFPT electron–phonon coupling with its ground state, Boltzmann resistivity and Eliashberg equations (8 atoms, 9×9×9 k-mesh, 3×3×3 q-mesh, 20×20×20 fine k- and q-mesh): 4.0 h on 60 vCPUs (Intel Xeon).", "Together these used 238 vCPU-hours."]}}